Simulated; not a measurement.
{"formula": "CsLaCdS3", "space_group": "Cmcm", "property": "spin–orbit splittings at the band edges", "method": {"name": "r²SCAN with spin–orbit coupling", "program": "dft", "known_error": "In our tests on 11 semiconductors with no atom heavier than tellurium, r²SCAN's split-off energies were typically 5% under the measured ones (in Carrier and Wei, arXiv:cond-mat/0403409), while its gaps are usually too narrow, and its spin splittings have had only one test against measurement (Sakano et al., arXiv:1205.3005)."}, "notes": ["The bands, and so the gap, were made self-consistent with spin–orbit coupling, with no atom moved.", "The crystal has an inversion, which with time reversal keeps every level twofold, so no band's spins are split.", "The remaining notes are on the crystal's structure and ground state.", "The gap in r²SCAN+rVV10 is typically 20 to 30% too narrow, by our tests."], "values": {"r²SCAN_gap_without_the_coupling_eV": 3.11, "r²SCAN_gap_with_the_coupling_eV": 3.08, "valence_top_at": "Γ", "conduction_bottom_at": "Γ", "valence_spin_splitting_meV": 0, "valence_spin_splitting_coefficient_α_eV_Å": 0, "conduction_spin_splitting_meV": 0, "conduction_spin_splitting_coefficient_α_eV_Å": 0}, "structure": {"cell": {"a": 4.307, "b": 15.179, "c": 11.197}, "sites": [["Cs", "4c", 0, 0.2604, 0.25], ["La", "4a", 0, 0, 0], ["Cd", "4c", 0, 0.5414, 0.25], ["S", "4c", 0, 0.944, 0.25], ["S", "8f", 0, 0.3786, 0.5558]], "relaxed_in": "r²SCAN+rVV10", "starting_structure": "a calculated one from the Open Quantum Materials Database"}, "ground_state": {"method": "r²SCAN+rVV10", "program": "dft", "energy_above_hull_meV_per_atom": 6, "magnetic_order": "none"}, "notes_on_the_results": {"notes": ["Without the coupling, neither edge is a threefold level that lies clear of the other bands, so no split-off energy is given.", "The remaining notes are on the crystal's structure and ground state.", "The crystal's relaxation began in space group Pnma with 24 atoms in the primitive cell, and ended within 0.03 Å of the higher symmetry of space group Cmcm."]}, "run_times": {"this_property": ["r²SCAN single point, 2 runs (12 atoms): 5 s (24 k-points) and 9 s (120 k-points) on 4 vCPUs (AMD EPYC).", "r²SCAN single point with band energies (12 atoms, 24 k-points, bands at 52 k-points): 9 s on 16 vCPUs (Intel Xeon).", "r²SCAN single point with band energies, 2 runs (12 atoms, 24 k-points): 7 s (bands at 14 k-points) and 7 s (bands at 11 k-points) on 4 vCPUs (AMD EPYC).", "r²SCAN+SOC single point with band energies (12 atoms, 24 k-points, with a search for the band edges over many further k-points): 10 s on 16 vCPUs (AMD EPYC).", "Together these used 6.9 vCPU-minutes."]}}